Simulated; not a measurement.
{"material": "amorphous Si₂₃Sb₅S₆₂Te₁₀", "family": "infrared chalcogenide glasses", "design": {"base": "S", "second": "Te", "second_percent": 10, "third": "Si", "third_percent": 23, "fourth": "Sb", "fourth_percent": 5}, "nominal_atomic_percent": {"S": 62.0, "Sb": 5.0, "Si": 23.0, "Te": 10.0}, "method": "One cell of this glass, which learned potentials quenched from the melt and DFT then relaxed. One cell's values scatter about the glass's. The melts were cooled under a load, which was chosen to bring six trial glasses near their measured densities. So fast a quench leaves more disorder than a real glass has, and the composition may really crystallise or unmix. VASP then calculated the cells in r²SCAN+rVV10 at one k-point, without spin. A cell counts as relaxed if no force is over 0.15 eV/Å. A learned potential proposes how the ions follow a strain or a field, and directions in which it slides are pinned. That can leave one cell's modulus a fifth too high. The moduli are Voigt's averages, an upper bound. Neighbours are counted within 0.4 Å of the sum of their covalent radii but not across four-membered rings, and their means are over the atoms. The mean bond length averages each kind of bond's median. The formation energy is from the elements' crystals and molecules, whose runs had their own cutoff and k-meshes, with no correction. The electrons' responses are plain r²SCAN's. The spectrum is of independent electrons on a finer mesh, with the empty bands raised by HSE06's shift. Tauc's line is fitted where α is 100,000 to 400,000 per cm. The index is at 1550 nm, from that spectrum alone. The index leaves out the defects' absorption, below the Tauc gap or under 0.25 eV in r²SCAN. A nearly gapless cell's index can be a fifth from the others'.", "check_against_measurements": {"summary": "Against measurements on chalcogenide films and glasses, this method's mean error, and its root-mean-square error in a change, were: density 3% low and 4% (32 cases, and 1 with no value); Young's modulus 14% low and 20% (32 cases); index 7% high and 11% (18 cases); dielectric constant κ 4% high and 24% (8 cases, and 2 with no value); Tauc gap 22% low and 29% (27 cases). Over amorphous materials of all sorts, they were 1% high and 2% for 50 bond lengths, and 1% high and 13% for 53 coordination numbers. Between like materials the Tauc gap did no better than predicting no change. There were too few cases to judge dielectric constant κ. No formation energy or thermal conductivity was compared.", "properties": {"density": {"bar": "met", "least_change_taken_as_resolved": "10%"}, "Young's modulus": {"bar": "missed, with an error in a change of 20%, against a bar of 13% and 44% for predicting no change", "least_change_taken_as_resolved": "22%"}, "refractive index": {"bar": "missed, with an error in a change of 11%, against a bar of 3.5% and 22% for predicting no change", "least_change_taken_as_resolved": "13%"}, "mean bond length": {"bar": "missed, with an error in a change of 2.7% among films, against a bar of 2% and 22% for predicting no change", "least_change_taken_as_resolved": "4%"}, "mean coordination number": {"bar": "missed, with an error in a change of 13% (15% among films), against a bar of 10% and 69% for predicting no change", "least_change_taken_as_resolved": "17%"}}, "failed": {"Tauc gap, between like materials": "an error in a change of 29%, against a bar of 9% and 24% for predicting no change"}}, "atoms_in_the_cell": {"S": 63, "Sb": 6, "Si": 23, "Te": 10}, "density_g_per_cm3": 2.7, "youngs_modulus_gpa": 11.736, "mean_coordination": 2.549, "mean_bond_length_angstrom": 2.238, "formation_energy_ev_per_atom": -0.45, "refractive_index": 2.184, "tauc_gap_ev": 1.761, "bulk_modulus_gpa": 11.226, "shear_modulus_gpa": 4.426, "hse06_gap_between_levels_at_gamma_ev": 0.673, "failures": ["It gave no response to a field. Its ε∞ was very uneven or far too large, as a level in the gap can make it, and is left out."], "structure_from_the_learned_potential": {"cubic_cell_side_angstrom": 14.23, "positions_angstrom": {"S": [[2.237, 0.943, 13.437], [6.925, 10.288, 13.14], [6.555, 1.909, 0.364], [1.382, 5.688, 6.219], [9.523, 2.459, 2.456], [1.363, 4.129, 0.386], [1.508, 0.115, 4.777], [3.616, 2.933, 5.804], [12.687, 2.436, 13.046], [0.952, 0.091, 10.418], [4.823, 8.59, 9.502], [14.151, 10.962, 10.499], [3.919, 7.542, 4.817], [4.656, 10.551, 3.82], [9.926, 2.707, 10.363], [12.312, 4.281, 6.12], [12.789, 8.966, 2.888], [6.094, 5.381, 1.47], [10.005, 4.642, 13.915], [9.492, 5.601, 3.213], [2.311, 8.381, 11.712], [12.921, 12.811, 13.215], [3.251, 11.718, 9.665], [8.974, 10.597, 1.986], [9.909, 9.842, 5.746], [0.151, 1.045, 1.743], [8.492, 7.654, 0.598], [8.807, 9.76, 9.79], [5.032, 8.5, 0.959], [13.416, 5.854, 8.971], [12.634, 12.236, 5.411], [12.477, 4.461, 1.73], [6.598, 3.532, 4.138], [1.981, 8.795, 2.113], [9.549, 13.675, 5.411], [7.449, 13.661, 2.83], [5.014, 13.295, 0.203], [13.198, 5.714, 12.672], [6.702, 1.518, 7.145], [1.555, 8.431, 8.243], [1.337, 10.129, 4.99], [0.169, 11.824, 2.139], [13.802, 9.416, 13.67], [8.676, 13.374, 14.075], [10.351, 6.834, 7.611], [10.356, 9.771, 13.048], [9.275, 3.402, 5.978], [2.616, 5.64, 9.554], [0.734, 3.47, 4.033], [3.774, 2.139, 1.739], [11.096, 13.372, 2.292], [6.51, 9.273, 6.568], [1.977, 11.899, 12.848], [3.337, 0.194, 7.67], [4.553, 1.62, 11.959], [7.552, 12.312, 8.342], [7.265, 7.957, 3.724], [6.244, 5.032, 7.154], [0.629, 2.351, 7.412], [12.334, 1.372, 4.547], [5.916, 6.785, 12.272], [12.917, 7.755, 5.913], [12.013, 9.943, 8.385]], "Sb": [[4.39, 6.349, 14.195], [0.444, 3.721, 12.354], [4.096, 10.1, 11.376], [10.77, 11.812, 7.007], [12.438, 10.708, 1.116], [4.553, 2.344, 8.011]], "Si": [[6.896, 14.104, 0.808], [2.903, 7.768, 9.774], [1.821, 2.101, 0.904], [0.191, 3.93, 6.042], [8.594, 9.729, 0.055], [5.602, 8.848, 4.691], [6.694, 7.407, 1.731], [8.711, 3.748, 3.942], [14.176, 11.176, 12.615], [1.097, 6.368, 8.212], [1.558, 12.304, 10.767], [2.236, 1.386, 6.309], [12.134, 4.324, 13.848], [0.411, 9.934, 3.061], [9.104, 12.739, 1.844], [7.169, 3.324, 6.182], [0.103, 1.439, 3.825], [12.307, 6.146, 7.136], [4.402, 1.114, 14.116], [11.372, 13.649, 4.458], [2.947, 9.228, 3.941], [11.254, 8.708, 6.913], [10.375, 4.296, 1.787]], "Te": [[11.241, 13.237, 11.315], [9.805, 0.634, 9.117], [7.338, 11.46, 10.863], [6.111, 4.609, 11.237], [6.589, 0.819, 10.952], [8.496, 2.311, 12.317], [9.507, 8.223, 11.41], [5.865, 11.605, 6.877], [12.92, 0.098, 9.437], [7.67, 5.3, 9.126]]}}, "structure_relaxed_by_dft": {"cubic_cell_side_angstrom": 14.217, "positions_angstrom": {"S": [[2.168, 1.088, 13.229], [6.864, 10.318, 13.218], [6.568, 1.941, 0.178], [1.368, 5.756, 6.284], [9.416, 2.443, 2.421], [1.316, 4.236, 0.348], [1.464, 0.231, 4.73], [3.549, 2.987, 5.866], [12.622, 2.522, 12.989], [0.9, 14.148, 10.218], [4.929, 8.429, 9.688], [14.014, 10.82, 10.551], [3.97, 7.583, 4.769], [4.709, 10.603, 3.735], [9.977, 2.65, 10.255], [12.263, 4.533, 6.154], [12.831, 8.938, 3.009], [6.166, 5.408, 1.63], [9.886, 4.654, 13.908], [9.415, 5.558, 3.261], [2.411, 8.302, 11.859], [12.952, 12.847, 13.276], [3.144, 11.507, 9.569], [8.916, 10.664, 2.021], [9.851, 9.596, 5.542], [0.19, 1.133, 1.68], [8.549, 7.664, 0.628], [8.313, 8.819, 10.287], [5.093, 8.464, 0.953], [13.482, 5.842, 9.117], [12.501, 12.223, 5.235], [12.37, 4.461, 1.734], [6.525, 3.435, 4.174], [2.014, 8.88, 2.09], [9.499, 13.69, 5.2], [7.362, 13.723, 2.709], [4.939, 13.313, 0.11], [13.059, 5.819, 12.704], [6.62, 1.363, 7.134], [1.674, 8.382, 8.39], [1.413, 10.137, 5.025], [0.122, 11.855, 2.24], [13.764, 9.42, 13.759], [8.601, 13.332, 13.961], [10.408, 6.977, 7.938], [10.338, 10.022, 13.114], [9.232, 3.299, 5.971], [2.668, 5.544, 9.643], [0.645, 3.598, 4.021], [3.8, 2.198, 1.532], [11.016, 13.521, 2.113], [6.215, 9.41, 6.684], [1.945, 11.882, 12.767], [3.203, 0.212, 7.668], [4.658, 1.43, 11.687], [8.307, 11.997, 8.007], [7.318, 8.076, 3.766], [6.208, 4.876, 7.193], [0.486, 2.4, 7.374], [12.287, 1.451, 4.46], [6.309, 6.553, 12.371], [12.982, 8.023, 6.3], [11.482, 10.424, 8.389]], "Sb": [[4.589, 6.278, 14.152], [0.354, 3.869, 12.312], [4.103, 10.083, 11.395], [10.431, 11.741, 6.519], [12.404, 10.666, 1.252], [4.502, 2.296, 8.035]], "Si": [[6.818, 14.131, 0.67], [2.992, 7.658, 9.921], [1.829, 2.206, 0.763], [0.13, 4.031, 6.049], [8.596, 9.715, 0.11], [5.61, 8.927, 4.688], [6.752, 7.436, 1.801], [8.628, 3.691, 3.946], [14.133, 11.144, 12.644], [1.176, 6.337, 8.315], [1.465, 12.152, 10.669], [2.146, 1.455, 6.327], [12.02, 4.375, 13.84], [0.455, 9.949, 3.118], [9.019, 12.79, 1.754], [7.134, 3.168, 6.194], [0.094, 1.552, 3.748], [12.358, 6.29, 7.347], [4.346, 1.135, 13.88], [11.382, 13.732, 4.233], [3.005, 9.283, 3.908], [11.145, 8.815, 7.06], [10.273, 4.287, 1.785]], "Te": [[11.235, 13.194, 11.496], [9.658, 0.588, 9.055], [7.719, 10.997, 11.03], [6.038, 4.446, 11.245], [6.76, 0.484, 10.917], [8.583, 2.183, 12.202], [10.468, 8.341, 11.399], [6.486, 11.812, 6.555], [12.719, 0.27, 9.593], [7.631, 5.134, 9.123]]}}, "run_times": ["melt and quench on a learned NEP in LAMMPS, and an anneal on PET-MAD-S 1.6, 6 runs (98 to 102 atoms): 1,040 to 1,114 s each on 4 vCPUs (AMD EPYC).", "r²SCAN+rVV10 relaxation in VASP, 6 runs (98 to 102 atoms): 471 to 2,121 s each on 16 vCPUs (AMD EPYC, Intel Xeon).", "r²SCAN response to a field in VASP, with no result: 127 s on 16 vCPUs (AMD EPYC).", "r²SCAN+rVV10 elastic constants in VASP, 5 runs (98 to 102 atoms): 1,066 to 2,090 s each on 16 vCPUs (AMD EPYC, Intel Xeon).", "HSE06 levels in VASP, 4 runs (98 to 102 atoms): 151 to 1,943 s each on 16 vCPUs (AMD EPYC, Intel Xeon).", "r²SCAN optical spectrum in VASP, 4 runs (98 to 102 atoms): 403 to 732 s each on 16 vCPUs (AMD EPYC, Intel Xeon).", "r²SCAN response to a field in VASP, 3 runs (98 to 102 atoms): 1,839 to 3,712 s each on 16 vCPUs (AMD EPYC, Intel Xeon).", "r²SCAN+rVV10 force constants in VASP, with no result, 2 runs: 332 to 347 s each on 16 vCPUs (AMD EPYC, Intel Xeon).", "r²SCAN+rVV10 elastic constants in VASP, with no result: 355 s on 16 vCPUs (AMD EPYC).", "r²SCAN+rVV10 force constants in VASP (98 atoms): 1,043 s on 16 vCPUs (AMD EPYC)."]}